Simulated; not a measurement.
{"formula": "ZrPdAl2", "space_group": "Pnma", "property": "optical response and colour of a metal", "method": {"name": "r²SCAN", "program": "dft", "known_error": "In our tests on 21 metals, its reflectance near 633 nm missed the measured one by 4 percentage points in the median, but by 19 to 28 in copper, TiN and AuAl₂, and in an earlier test by 38 in VN."}, "notes": ["The spectrum is that of independent particles, without local fields or spin–orbit coupling. The free electrons' damping isn't calculated, but taken as 0.1 eV. The transitions between bands are smeared by 0.1 eV, and their lifetimes, which would smooth peaks and dips, are left out.", "A reflectance is a flat surface's at normal incidence, and the colour is that of its mirror reflection in daylight. They and ε are means over polarisations. The film is free-standing and has that mean ε, and the sunlight is AM1.5G. The sphere is far smaller than the wavelength, and a value for a range is a mean over photon energy.", "The lowest plasmon is taken as the first energy at which ε₁ rises through zero with an ε₂ under 2, or under 5 if that zero is sharp. The strongest peak of energy loss can lie far higher. Over 8 eV ε₁ often grazes zero, so the plasmon can be many eV wide, and another zero could have counted. Its energy hasn't been tested against measurement."], "structure": {"cell": {"a": 6.468, "b": 4.204, "c": 9.964}, "sites": [["Zr", "4c", 0.2413, 0.25, 0.1724], ["Pd", "4c", 0.438, 0.25, 0.9031], ["Al", "4c", 0.0639, 0.25, 0.8367], ["Al", "4c", 0.2756, 0.25, 0.4617]], "relaxed_in": "r²SCAN", "starting_structure": "a calculated one from the Alexandria database"}, "values": {"unscreened_plasma_energy_of_free_electrons_eV": 1.64, "least_unscreened_plasma_energy_over_polarisations_eV": 1.36, "polarisation_of_plasmon_and_onset": "along b", "lowest_plasmon_eV": 16.71, "interband_onset_eV": null, "reflectance_percent": {"450 nm": 54, "550 nm": 56, "633 nm": 58, "650 nm": 59}, "permittivity_at_633_nm": {"ε1": -0.16, "ε2": 27}, "interband_ε2": {"0.5 eV": 42, "0.75 eV": 32, "1 eV": 34, "1.25 eV": 35, "1.5 eV": 33, "2 eV": 26, "3 eV": 14, "5 eV": 10}, "plasmonic_quality_−ε1/ε2_at_633_nm": 0.01, "colour_CIELAB": {"L*": 80, "a*": 1, "b*": 3, "C*": 3}, "sunlight_absorbed_by_an_opaque_piece_percent": 43, "daylight_through_a_10_nm_film_percent": 19, "width_of_hyperbolic_range_eV": 0.0, "absorption_of_a_small_sphere_in_water_um2_per_um3": {"400 to 700 nm": 14, "700 to 1350 nm": 3.4}, "mean_interband_ε2_from_800_to_2500_nm": 34}, "ground_state": {"method": "r²SCAN", "program": "dft", "energy_above_hull_meV_per_atom": 50, "magnetic_order": "none"}, "notes_on_the_results": {"notes": ["The free electrons' plasma energy is 1.64 eV (1.7 along a, 1.9 along b and 1.4 along c). The plasmon is given for light polarised along b, where the crystal conducts best. That polarisation's ε₁ first rises through zero at 0.17 eV, but with an ε₂ of 145 that is too damped to count as a plasmon. The lowest zero that is sharp, or has little loss, is the plasmon at 16.71 eV.", "For light polarised along b, the ε₂ of the transitions between bands is already over 1 at 0.3 eV, the lowest energy that is looked at, so no onset is given. A clear window, in which it stays under 1 just above the plasmon, is looked for only where the plasmon lies under 5 eV.", "At 633 nm, by axis, ε is 0.67 + 27i along a, −1.3 + 23i along b and 0.11 + 31i along c. Depending on the polarisation, it reflects 58% along a, 57% along b and 60% along c, a contrast of 4 points by the unrounded values.", "The absorption of a small sphere of it in water has no strong, clear peak between 0.5 and 5 eV, but rises to 49 μm² per μm³ by 5 eV. The sphere's plasmon needs ε₁ near −3.5 and a small ε₂.", "From 3.65 eV to 4.92 eV, ε₁ is negative for one polarisation and positive for another, and that is the widest of several such stretches. But to count as hyperbolic it has to be larger in size than ε₂ in both, and no such range is 0.05 eV wide. Within that stretch it comes nearest at 4.08 eV, where ε is 3.6 + 9.4i along a, −3.7 + 11i along b and 0.86 + 8.7i along c.", "The remaining notes are on the crystal's structure and ground state.", "Another structure of this formula, one from Alexandria in space group Cmcm, lies 15 meV per atom below the crystal."]}, "run_times": {"this_property": ["r²SCAN single point with independent-particle optics (16 atoms, 240 k-points, 120-point k-mesh for the optics, 194 bands, k·p interpolation between the k-points): 41 s on 16 vCPUs (Intel Xeon)."]}}